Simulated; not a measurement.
{"material": "amorphous SiZrO₄ on 4H-SiC", "family": "amorphous insulators on GaN and silicon carbide", "design": {"channel": "4H-SiC", "host": "Zr", "guest": "Si", "share": 0.5, "nitrogen": 0}, "what": "one periodic stack of amorphous SiZrO₄ and 4H-SiC(0001), with two interfaces", "formula": "Zr17C120H24O80Si137", "method": "Quenched from the melt with the learned potential PET-MAD, and partly relaxed in r²SCAN with the channel's inner planes held. The barriers use this stack's line-up, HSE06 edges for the channel, and dielectric-dependent PBE0 edges for the vibrating glass. The channel is two mirrored halves, whose backs are capped with hydrogen and face each other across a gap.", "check_against_measurements": {"summary": "Barriers for holes were compared with 18 photoemission values from three groups, mostly of simple oxides on GaN. A change of insulator within one group's values was 0.63 eV off, against 1.03 eV for predicting no change, but among the metal oxides alone it was hardly better than predicting no change. Barriers for electrons failed the same check (1.6 eV off, no better than no change), and oxynitrides, the interface's own dipole and the other properties are unchecked.", "properties": {"barrier for holes": {"bar": "missed, with an error in a change of 0.63 eV, where 0.5 was allowed and predicting no change gives 1.03", "least_change_taken_as_resolved": "0.65 eV"}}, "failed": {"barrier for electrons": "an error in a change of 1.63 eV, against a bar of 0.50 and 1.60 for predicting no change"}}, "known_limit": "Against 12 measured cases on GaN and SiC, ten of this method's conduction edges were within about 0.8 eV, as often high as low. MgO's was about 3 eV too low, and that of an oxide of Al and Ti 1.5 eV too high. So a change in the barrier for electrons between insulators was no better than predicting none.", "caveats": ["By our own rule, a cell is partly crystallised if its cations' strongest Bragg peak is over half a perfect crystal's. Glassy ones have 0.15 to 0.4 of it, and some lie between.", "The hybrid's gaps of these glasses can miss those of real films by about 2 eV either way. Silica's is 9.9 eV against a measured 8.9 (Afanas'ev and Stesmans, 2000), and MgO's barriers on GaN are 2.3 eV for holes and 0.1 for electrons, against a measured 1.2 and 2.8 (Supardan and colleagues, 2019)."], "against_photoemission": "This very pair wasn't compared. In the check's SiO₂ on 4H-SiC, the insulator's conduction edge over the channel's valence edge is 0.13 eV above one group's measured value, and the barrier for holes is 0.88 eV above one group's measured value. This design may miss by another amount.", "quench_ps": 13.8, "partly_crystallised": false, "strongest_bragg_peak_of_the_cations": 0.302, "barriers_ev": {"electrons": 2.323, "holes": 1.848}, "r2scan_gap_at_one_k_point_ev": 2.247, "largest_force_left_ev_angstrom": 0.04, "structure_from_learned_potential": {"lattice_angstrom": [[9.228, 5.328, 0.0], [-9.228, 5.328, 0.0], [0.0, 0.0, 45.745]], "sites_fractional": [["Si", 0.0001, 0.4997, 0.5985], ["Si", 0.1662, 0.8334, 0.5975], ["Si", 0.0006, 0.9979, 0.5981], ["Si", 0.1658, 0.3351, 0.5984], ["Si", 0.3313, 0.6671, 0.5974], ["Si", 0.3333, 0.168, 0.5984], ["Si", 0.5081, 0.5066, 0.5989], ["Si", 0.6646, 0.8331, 0.5984], ["Si", 0.4994, 0.0013, 0.5992], ["Si", 0.6633, 0.3295, 0.6012], ["Si", 0.8388, 0.6702, 0.5978], ["Si", 0.829, 0.1671, 0.601], ["C", 0.1651, 0.6665, 0.5842], ["C", 0.3335, 0.001, 0.5854], ["C", 0.1659, 0.1681, 0.5857], ["C", 0.3372, 0.5012, 0.5855], ["C", 0.4986, 0.8342, 0.5854], ["C", 0.5018, 0.3366, 0.586], ["C", 0.6705, 0.6698, 0.5849], ["C", 0.8328, 0.0014, 0.5867], ["C", 0.6654, 0.1671, 0.5855], ["C", 0.8312, 0.4976, 0.5868], ["C", 0.0016, 0.8343, 0.5831], ["C", 0.9973, 0.3315, 0.5854], ["Si", 0.1661, 0.6665, 0.5434], ["Si", 0.3335, 0.0003, 0.544], ["Si", 0.1664, 0.167, 0.544], ["Si", 0.3343, 0.4999, 0.5439], ["Si", 0.4997, 0.8338, 0.5439], ["Si", 0.5007, 0.3342, 0.5443], ["Si", 0.6672, 0.6671, 0.5436], ["Si", 0.8331, 0.0006, 0.5445], ["Si", 0.6667, 0.1671, 0.5444], ["Si", 0.8327, 0.499, 0.5445], ["Si", 0.0002, 0.8334, 0.543], ["Si", 0.9988, 0.3325, 0.5441], ["C", 0.1667, 0.5, 0.5304], ["C", 0.3333, 0.8333, 0.5304], ["C", 0.1667, 1.0, 0.5304], ["C", 0.3333, 0.3333, 0.5304], ["C", 0.5, 0.6667, 0.5304], ["C", 0.5, 0.1667, 0.5304], ["C", 0.6667, 0.5, 0.5304], ["C", 0.8333, 0.8333, 0.5304], ["C", 0.6667, 1.0, 0.5304], ["C", 0.8333, 0.3333, 0.5304], ["C", 0.0, 0.6667, 0.5304], ["C", 0.0, 0.1667, 0.5304], ["Si", 0.1667, 0.5, 0.489], ["Si", 0.3333, 0.8333, 0.489], ["Si", 0.1667, 1.0, 0.489], ["Si", 0.3333, 0.3333, 0.489], ["Si", 0.5, 0.6667, 0.489], ["Si", 0.5, 0.1667, 0.489], ["Si", 0.6667, 0.5, 0.489], ["Si", 0.8333, 0.8333, 0.489], ["Si", 0.6667, 1.0, 0.489], ["Si", 0.8333, 0.3333, 0.489], ["Si", 0.0, 0.6667, 0.489], ["Si", 0.0, 0.1667, 0.489], ["C", 0.1667, 0.6667, 0.4752], ["C", 0.3333, 0.0, 0.4752], ["C", 0.1667, 0.1667, 0.4752], ["C", 0.3333, 0.5, 0.4752], ["C", 0.5, 0.8333, 0.4752], ["C", 0.5, 0.3333, 0.4752], ["C", 0.6667, 0.6667, 0.4752], ["C", 0.8333, 0.0, 0.4752], ["C", 0.6667, 0.1667, 0.4752], ["C", 0.8333, 0.5, 0.4752], ["C", 0.0, 0.8333, 0.4752], ["C", 0.0, 0.3333, 0.4752], ["Si", 0.1667, 0.6667, 0.4339], ["Si", 0.3333, 0.0, 0.4339], ["Si", 0.1667, 0.1667, 0.4339], ["Si", 0.3333, 0.5, 0.4339], ["Si", 0.5, 0.8333, 0.4339], ["Si", 0.5, 0.3333, 0.4339], ["Si", 0.6667, 0.6667, 0.4339], ["Si", 0.8333, 0.0, 0.4339], ["Si", 0.6667, 0.1667, 0.4339], ["Si", 0.8333, 0.5, 0.4339], ["Si", 0.0, 0.8333, 0.4339], ["Si", 0.0, 0.3333, 0.4339], ["C", 1.0, 0.5, 0.4203], ["C", 0.1667, 0.8333, 0.4203], ["C", 0.0, 0.0, 0.4203], ["C", 0.1667, 0.3333, 0.4203], ["C", 0.3333, 0.6667, 0.4203], ["C", 0.3333, 0.1667, 0.4203], ["C", 0.5, 0.5, 0.4203], ["C", 0.6667, 0.8333, 0.4203], ["C", 0.5, 1.0, 0.4203], ["C", 0.6667, 0.3333, 0.4203], ["C", 0.8333, 0.6667, 0.4203], ["C", 0.8333, 0.1667, 0.4203], ["Si", 1.0, 0.5, 0.3789], ["Si", 0.1667, 0.8333, 0.3789], ["Si", 0.0, 0.0, 0.3789], ["Si", 0.1667, 0.3333, 0.3789], ["Si", 0.3333, 0.6667, 0.3789], ["Si", 0.3333, 0.1667, 0.3789], ["Si", 0.5, 0.5, 0.3789], ["Si", 0.6667, 0.8333, 0.3789], ["Si", 0.5, 1.0, 0.3789], ["Si", 0.6667, 0.3333, 0.3789], ["Si", 0.8333, 0.6667, 0.3789], ["Si", 0.8333, 0.1667, 0.3789], ["C", 0.1667, 0.6667, 0.3651], ["C", 0.3333, 0.0, 0.3651], ["C", 0.1667, 0.1667, 0.3651], ["C", 0.3333, 0.5, 0.3651], ["C", 0.5, 0.8333, 0.3651], ["C", 0.5, 0.3333, 0.3651], ["C", 0.6667, 0.6667, 0.3651], ["C", 0.8333, 0.0, 0.3651], ["C", 0.6667, 0.1667, 0.3651], ["C", 0.8333, 0.5, 0.3651], ["C", 0.0, 0.8333, 0.3651], ["C", 0.0, 0.3333, 0.3651], ["H", 0.1667, 0.6667, 0.3417], ["H", 0.3333, 0.0, 0.3417], ["H", 0.1667, 0.1667, 0.3417], ["H", 0.3333, 0.5, 0.3417], ["H", 0.5, 0.8333, 0.3417], ["H", 0.5, 0.3333, 0.3417], ["H", 0.6667, 0.6667, 0.3417], ["H", 0.8333, 0.0, 0.3417], ["H", 0.6667, 0.1667, 0.3417], ["H", 0.8333, 0.5, 0.3417], ["H", 0.0, 0.8333, 0.3417], ["H", 0.0, 0.3333, 0.3417], ["Si", 0.9902, 0.502, 0.997], ["Si", 0.163, 0.836, 0.9987], ["Si", 0.999, 0.9956, 0.9982], ["Si", 0.1679, 0.3333, 0.9975], ["Si", 0.3327, 0.6727, 0.9995], ["Si", 0.3369, 0.1737, 0.9974], ["Si", 0.5034, 0.5113, 0.9989], ["Si", 0.6633, 0.8379, 0.001], ["Si", 0.4975, 0.002, 0.0011], ["Si", 0.6687, 0.3425, 0.0014], ["Si", 0.8337, 0.6683, 0.0], ["Si", 0.8341, 0.1697, 0.0071], ["C", 0.1622, 0.6662, 0.0118], ["C", 0.3328, 0.0047, 0.0127], ["C", 0.1663, 0.1667, 0.012], ["C", 0.3319, 0.5031, 0.0123], ["C", 0.4978, 0.8368, 0.0153], ["C", 0.5001, 0.34, 0.0131], ["C", 0.6692, 0.6737, 0.0137], ["C", 0.8343, 0.0026, 0.0134], ["C", 0.666, 0.1704, 0.0135], ["C", 0.8327, 0.5037, 0.015], ["C", 0.9982, 0.8334, 0.0144], ["C", 0.0013, 0.3382, 0.0118], ["Si", 0.1653, 0.6664, 0.054], ["Si", 0.3324, 0.0006, 0.0545], ["Si", 0.1673, 0.1664, 0.0539], ["Si", 0.3332, 0.5004, 0.0542], ["Si", 0.4988, 0.8332, 0.0557], ["Si", 0.4995, 0.3349, 0.0546], ["Si", 0.667, 0.6675, 0.0549], ["Si", 0.8339, 0.9998, 0.0556], ["Si", 0.666, 0.1671, 0.0559], ["Si", 0.8338, 0.5016, 0.0554], ["Si", 1.0, 0.8333, 0.055], ["Si", 0.0013, 0.3353, 0.0549], ["C", 0.1667, 0.5, 0.0687], ["C", 0.3333, 0.8333, 0.0687], ["C", 0.1667, 1.0, 0.0687], ["C", 0.3333, 0.3333, 0.0687], ["C", 0.5, 0.6667, 0.0687], ["C", 0.5, 0.1667, 0.0687], ["C", 0.6667, 0.5, 0.0687], ["C", 0.8333, 0.8333, 0.0687], ["C", 0.6667, 1.0, 0.0687], ["C", 0.8333, 0.3333, 0.0687], ["C", 0.0, 0.6667, 0.0687], ["C", 0.0, 0.1667, 0.0687], ["Si", 0.1667, 0.5, 0.1101], ["Si", 0.3333, 0.8333, 0.1101], ["Si", 0.1667, 1.0, 0.1101], ["Si", 0.3333, 0.3333, 0.1101], ["Si", 0.5, 0.6667, 0.1101], ["Si", 0.5, 0.1667, 0.1101], ["Si", 0.6667, 0.5, 0.1101], ["Si", 0.8333, 0.8333, 0.1101], ["Si", 0.6667, 1.0, 0.1101], ["Si", 0.8333, 0.3333, 0.1101], ["Si", 0.0, 0.6667, 0.1101], ["Si", 0.0, 0.1667, 0.1101], ["C", 0.1667, 0.6667, 0.1239], ["C", 0.3333, 0.0, 0.1239], ["C", 0.1667, 0.1667, 0.1239], ["C", 0.3333, 0.5, 0.1239], ["C", 0.5, 0.8333, 0.1239], ["C", 0.5, 0.3333, 0.1239], ["C", 0.6667, 0.6667, 0.1239], ["C", 0.8333, 0.0, 0.1239], ["C", 0.6667, 0.1667, 0.1239], ["C", 0.8333, 0.5, 0.1239], ["C", 0.0, 0.8333, 0.1239], ["C", 0.0, 0.3333, 0.1239], ["Si", 0.1667, 0.6667, 0.1651], ["Si", 0.3333, 0.0, 0.1651], ["Si", 0.1667, 0.1667, 0.1651], ["Si", 0.3333, 0.5, 0.1651], ["Si", 0.5, 0.8333, 0.1651], ["Si", 0.5, 0.3333, 0.1651], ["Si", 0.6667, 0.6667, 0.1651], ["Si", 0.8333, 0.0, 0.1651], ["Si", 0.6667, 0.1667, 0.1651], ["Si", 0.8333, 0.5, 0.1651], ["Si", 0.0, 0.8333, 0.1651], ["Si", 0.0, 0.3333, 0.1651], ["C", 1.0, 0.5, 0.1788], ["C", 0.1667, 0.8333, 0.1788], ["C", 0.0, 0.0, 0.1788], ["C", 0.1667, 0.3333, 0.1788], ["C", 0.3333, 0.6667, 0.1788], ["C", 0.3333, 0.1667, 0.1788], ["C", 0.5, 0.5, 0.1788], ["C", 0.6667, 0.8333, 0.1788], ["C", 0.5, 1.0, 0.1788], ["C", 0.6667, 0.3333, 0.1788], ["C", 0.8333, 0.6667, 0.1788], ["C", 0.8333, 0.1667, 0.1788], ["Si", 1.0, 0.5, 0.2202], ["Si", 0.1667, 0.8333, 0.2202], ["Si", 0.0, 0.0, 0.2202], ["Si", 0.1667, 0.3333, 0.2202], ["Si", 0.3333, 0.6667, 0.2202], ["Si", 0.3333, 0.1667, 0.2202], ["Si", 0.5, 0.5, 0.2202], ["Si", 0.6667, 0.8333, 0.2202], ["Si", 0.5, 1.0, 0.2202], ["Si", 0.6667, 0.3333, 0.2202], ["Si", 0.8333, 0.6667, 0.2202], ["Si", 0.8333, 0.1667, 0.2202], ["C", 0.1667, 0.6667, 0.234], ["C", 0.3333, 0.0, 0.234], ["C", 0.1667, 0.1667, 0.234], ["C", 0.3333, 0.5, 0.234], ["C", 0.5, 0.8333, 0.234], ["C", 0.5, 0.3333, 0.234], ["C", 0.6667, 0.6667, 0.234], ["C", 0.8333, 0.0, 0.234], ["C", 0.6667, 0.1667, 0.234], ["C", 0.8333, 0.5, 0.234], ["C", 0.0, 0.8333, 0.234], ["C", 0.0, 0.3333, 0.234], ["H", 0.1667, 0.6667, 0.2573], ["H", 0.3333, 0.0, 0.2573], ["H", 0.1667, 0.1667, 0.2573], ["H", 0.3333, 0.5, 0.2573], ["H", 0.5, 0.8333, 0.2573], ["H", 0.5, 0.3333, 0.2573], ["H", 0.6667, 0.6667, 0.2573], ["H", 0.8333, 0.0, 0.2573], ["H", 0.6667, 0.1667, 0.2573], ["H", 0.8333, 0.5, 0.2573], ["H", 0.0, 0.8333, 0.2573], ["H", 0.0, 0.3333, 0.2573], ["O", 0.7132, 0.2175, 0.8654], ["Zr", 0.9885, 0.0365, 0.8803], ["O", 0.9775, 0.4455, 0.8837], ["O", 0.1361, 0.2965, 0.7779], ["Zr", 0.5254, 0.2284, 0.93], ["O", 0.6804, 0.3502, 0.9661], ["O", 0.3592, 0.1932, 0.9618], ["Si", 0.8245, 0.3554, 0.7999], ["O", 0.6453, 0.814, 0.634], ["O", 0.5917, 0.4457, 0.723], ["O", 0.1641, 0.0639, 0.8527], ["O", 0.5223, 0.2174, 0.6906], ["Si", 0.8076, 0.5843, 0.8332], ["O", 0.9618, 0.8314, 0.885], ["Zr", 0.0793, 0.3703, 0.8542], ["O", 0.4523, 0.2009, 0.7512], ["O", 0.6409, 0.4716, 0.9261], ["Si", 0.6483, 0.7394, 0.8127], ["O", 0.2443, 0.8718, 0.8526], ["O", 0.0214, 0.5016, 0.6345], ["O", 0.4012, 0.4412, 0.7786], ["O", 0.1807, 0.8267, 0.9078], ["Zr", 0.3211, 0.737, 0.8223], ["Zr", 0.0105, 0.8352, 0.9332], ["O", 0.8223, 0.0983, 0.7534], ["O", 0.1346, 0.0517, 0.9146], ["O", 0.925, 0.6195, 0.918], ["Si", 0.167, 0.5056, 0.6467], ["O", 0.6437, 0.313, 0.6371], ["O", 0.4718, 0.065, 0.9047], ["O", 0.4599, 0.632, 0.677], ["Si", 0.5527, 0.5588, 0.9288], ["O", 0.1529, 0.1361, 0.7311], ["O", 0.4938, 0.9626, 0.75], ["O", 0.5016, 0.951, 0.8215], ["O", 0.0047, 0.835, 0.6816], ["Zr", 0.092, 0.2218, 0.7017], ["O", 0.3269, 0.1196, 0.8015], ["O", 0.971, 0.3038, 0.7164], ["O", 0.3519, 0.7586, 0.7093], ["O", 0.1487, 0.8299, 0.6333], ["Si", 0.8133, 0.4954, 0.9421], ["O", 0.3882, 0.244, 0.9029], ["O", 0.9265, 0.1374, 0.8489], ["O", 0.2488, 0.5892, 0.7887], ["O", 0.7519, 0.9175, 0.8093], ["O", 0.5265, 0.8589, 0.9175], ["Si", 0.8517, 0.2572, 0.7419], ["Si", 0.5118, 0.8781, 0.7228], ["O", 0.4859, 0.6916, 0.8196], ["Si", 0.5697, 0.2814, 0.7253], ["O", 0.8084, 0.1645, 0.6367], ["Si", 0.2566, 0.445, 0.7941], ["Zr", 0.8488, 0.9366, 0.7674], ["O", 0.3391, 0.5074, 0.726], ["O", 0.165, 0.3593, 0.6341], ["O", 0.1657, 0.3255, 0.9624], ["O", 0.9292, 0.0316, 0.6887], ["Zr", 0.6428, 0.1292, 0.6641], ["O", 0.6465, 0.8533, 0.966], ["Si", 0.6017, 0.6878, 0.6578], ["Si", 0.0089, 0.8334, 0.6468], ["O", 0.6553, 0.7118, 0.9127], ["Zr", 0.4631, 0.0464, 0.7861], ["O", 0.9779, 0.713, 0.8325], ["Si", 0.8822, 0.8656, 0.6969], ["Si", 0.6654, 0.8624, 0.9014], ["O", 0.3376, 0.1773, 0.6338], ["Zr", 0.2845, 0.0205, 0.8868], ["Zr", 0.4526, 0.3212, 0.6631], ["O", 0.5173, 0.5441, 0.9643], ["O", 0.862, 0.6921, 0.6333], ["O", 0.0458, 0.995, 0.7855], ["O", 0.6811, 0.1925, 0.801], ["O", 0.7107, 0.2597, 0.727], ["O", 0.1799, 0.5068, 0.6816], ["O", 0.951, 0.4865, 0.9624], ["O", 0.008, 0.9766, 0.6334], ["O", 0.9772, 0.9652, 0.9639], ["Zr", 0.2445, 0.1941, 0.7698], ["O", 0.2431, 0.4047, 0.8285], ["O", 0.7079, 0.6581, 0.8336], ["Zr", 0.7085, 0.0609, 0.8402], ["O", 0.3587, 0.7089, 0.9641], ["O", 0.5823, 0.7802, 0.7335], ["O", 0.5065, 0.9993, 0.9647], ["O", 0.7922, 0.5006, 0.8644], ["O", 0.8338, 0.6502, 0.9642], ["Zr", 0.1473, 0.9314, 0.8195], ["O", 0.2885, 0.305, 0.6816], ["O", 0.7564, 0.3416, 0.9169], ["O", 0.8272, 0.9887, 0.9093], ["O", 0.1838, 0.6084, 0.8539], ["O", 0.773, 0.4752, 0.8057], ["O", 0.8951, 0.3754, 0.7677], ["O", 0.3074, 0.6481, 0.6328], ["O", 0.6492, 0.8901, 0.867], ["O", 0.6836, 0.7058, 0.7788], ["O", 0.1514, 0.8391, 0.9639], ["Si", 0.5037, 0.8518, 0.9517], ["O", 0.7325, 0.7412, 0.6805], ["Zr", 0.2377, 0.2822, 0.9243], ["Zr", 0.0528, 0.6811, 0.8772], ["Zr", 0.5347, 0.5759, 0.7464], ["O", 0.1121, 0.2671, 0.8908], ["O", 0.393, 0.4842, 0.9152], ["O", 0.5406, 0.5288, 0.6369], ["O", 0.5022, 0.0043, 0.635], ["Si", 0.8026, 0.3683, 0.8823], ["O", 0.2608, 0.8567, 0.7947], ["Si", 0.3313, 0.6041, 0.7], ["O", 0.8684, 0.838, 0.7314], ["O", 0.6016, 0.9861, 0.6952], ["O", 0.9383, 0.369, 0.8241]]}, "structure_after_r2scan": {"lattice_angstrom": [[9.228, 5.328, 0.0], [-9.228, 5.328, 0.0], [0.0, 0.0, 45.745]], "sites_fractional": [["Si", 0.9998, 0.4983, 0.599], ["Si", 0.1657, 0.8318, 0.5976], ["Si", 0.9998, 0.9958, 0.5987], ["Si", 0.1651, 0.3334, 0.5987], ["Si", 0.3303, 0.665, 0.5979], ["Si", 0.3323, 0.1659, 0.5988], ["Si", 0.5065, 0.5033, 0.5988], ["Si", 0.6632, 0.8297, 0.599], ["Si", 0.4984, 0.9985, 0.5993], ["Si", 0.6622, 0.327, 0.6015], ["Si", 0.8377, 0.6679, 0.5978], ["Si", 0.8289, 0.1649, 0.601], ["C", 0.1649, 0.6653, 0.5844], ["C", 0.3329, 0.9994, 0.5855], ["C", 0.1649, 0.1663, 0.586], ["C", 0.3364, 0.4994, 0.5856], ["C", 0.4981, 0.8317, 0.5856], ["C", 0.5006, 0.3341, 0.586], ["C", 0.6695, 0.6674, 0.585], ["C", 0.8318, 0.9985, 0.5871], ["C", 0.6648, 0.165, 0.5856], ["C", 0.8308, 0.4959, 0.587], ["C", 0.0009, 0.8328, 0.5833], ["C", 0.9969, 0.3303, 0.5855], ["Si", 0.1661, 0.6664, 0.5436], ["Si", 0.3334, 1.0, 0.5441], ["Si", 0.1661, 0.1666, 0.5442], ["Si", 0.3342, 0.4997, 0.5441], ["Si", 0.4995, 0.8332, 0.5441], ["Si", 0.5005, 0.3337, 0.5444], ["Si", 0.6671, 0.6668, 0.5438], ["Si", 0.8329, 0.9999, 0.5447], ["Si", 0.6665, 0.1667, 0.5445], ["Si", 0.8326, 0.4985, 0.5446], ["Si", 0.0001, 0.8332, 0.5432], ["Si", 0.9987, 0.3322, 0.5443], ["C", 0.1667, 0.5, 0.5304], ["C", 0.3333, 0.8333, 0.5304], ["C", 0.1667, 1.0, 0.5304], ["C", 0.3333, 0.3333, 0.5304], ["C", 0.5, 0.6667, 0.5304], ["C", 0.5, 0.1667, 0.5304], ["C", 0.6667, 0.5, 0.5304], ["C", 0.8333, 0.8333, 0.5304], ["C", 0.6667, 1.0, 0.5304], ["C", 0.8333, 0.3333, 0.5304], ["C", 0.0, 0.6667, 0.5304], ["C", 0.0, 0.1667, 0.5304], ["Si", 0.1667, 0.5, 0.489], ["Si", 0.3333, 0.8333, 0.489], ["Si", 0.1667, 1.0, 0.489], ["Si", 0.3333, 0.3333, 0.489], ["Si", 0.5, 0.6667, 0.489], ["Si", 0.5, 0.1667, 0.489], ["Si", 0.6667, 0.5, 0.489], ["Si", 0.8333, 0.8333, 0.489], ["Si", 0.6667, 1.0, 0.489], ["Si", 0.8333, 0.3333, 0.489], ["Si", 0.0, 0.6667, 0.489], ["Si", 0.0, 0.1667, 0.489], ["C", 0.1667, 0.6667, 0.4752], ["C", 0.3333, 0.0, 0.4752], ["C", 0.1667, 0.1667, 0.4752], ["C", 0.3333, 0.5, 0.4752], ["C", 0.5, 0.8333, 0.4752], ["C", 0.5, 0.3333, 0.4752], ["C", 0.6667, 0.6667, 0.4752], ["C", 0.8333, 0.0, 0.4752], ["C", 0.6667, 0.1667, 0.4752], ["C", 0.8333, 0.5, 0.4752], ["C", 0.0, 0.8333, 0.4752], ["C", 0.0, 0.3333, 0.4752], ["Si", 0.1667, 0.6667, 0.4339], ["Si", 0.3333, 0.0, 0.4339], ["Si", 0.1667, 0.1667, 0.4339], ["Si", 0.3333, 0.5, 0.4339], ["Si", 0.5, 0.8333, 0.4339], ["Si", 0.5, 0.3333, 0.4339], ["Si", 0.6667, 0.6667, 0.4339], ["Si", 0.8333, 0.0, 0.4339], ["Si", 0.6667, 0.1667, 0.4339], ["Si", 0.8333, 0.5, 0.4339], ["Si", 0.0, 0.8333, 0.4339], ["Si", 0.0, 0.3333, 0.4339], ["C", 1.0, 0.5, 0.4203], ["C", 0.1667, 0.8333, 0.4203], ["C", 0.0, 0.0, 0.4203], ["C", 0.1667, 0.3333, 0.4203], ["C", 0.3333, 0.6667, 0.4203], ["C", 0.3333, 0.1667, 0.4203], ["C", 0.5, 0.5, 0.4203], ["C", 0.6667, 0.8333, 0.4203], ["C", 0.5, 1.0, 0.4203], ["C", 0.6667, 0.3333, 0.4203], ["C", 0.8333, 0.6667, 0.4203], ["C", 0.8333, 0.1667, 0.4203], ["Si", 1.0, 0.5, 0.3789], ["Si", 0.1667, 0.8333, 0.3789], ["Si", 0.0, 0.0, 0.3789], ["Si", 0.1667, 0.3333, 0.3789], ["Si", 0.3333, 0.6667, 0.3789], ["Si", 0.3333, 0.1667, 0.3789], ["Si", 0.5, 0.5, 0.3789], ["Si", 0.6667, 0.8333, 0.3789], ["Si", 0.5, 1.0, 0.3789], ["Si", 0.6667, 0.3333, 0.3789], ["Si", 0.8333, 0.6667, 0.3789], ["Si", 0.8333, 0.1667, 0.3789], ["C", 0.1667, 0.6667, 0.3651], ["C", 0.3333, 0.0, 0.3651], ["C", 0.1667, 0.1667, 0.3651], ["C", 0.3333, 0.5, 0.3651], ["C", 0.5, 0.8333, 0.3651], ["C", 0.5, 0.3333, 0.3651], ["C", 0.6667, 0.6667, 0.3651], ["C", 0.8333, 0.0, 0.3651], ["C", 0.6667, 0.1667, 0.3651], ["C", 0.8333, 0.5, 0.3651], ["C", 0.0, 0.8333, 0.3651], ["C", 0.0, 0.3333, 0.3651], ["H", 0.1667, 0.6667, 0.3417], ["H", 0.3333, 0.0, 0.3417], ["H", 0.1667, 0.1667, 0.3417], ["H", 0.3333, 0.5, 0.3417], ["H", 0.5, 0.8333, 0.3417], ["H", 0.5, 0.3333, 0.3417], ["H", 0.6667, 0.6667, 0.3417], ["H", 0.8333, 0.0, 0.3417], ["H", 0.6667, 0.1667, 0.3417], ["H", 0.8333, 0.5, 0.3417], ["H", 0.0, 0.8333, 0.3417], ["H", 0.0, 0.3333, 0.3417], ["Si", 0.9915, 0.4982, 0.9977], ["Si", 0.1643, 0.8333, 0.999], ["Si", 0.9999, 0.9927, 0.9982], ["Si", 0.1688, 0.3303, 0.9978], ["Si", 0.3342, 0.6702, 0.9995], ["Si", 0.3376, 0.171, 0.9978], ["Si", 0.5047, 0.5082, 0.9992], ["Si", 0.665, 0.8354, 0.0014], ["Si", 0.4987, 0.999, 0.0012], ["Si", 0.6695, 0.3388, 0.0019], ["Si", 0.8346, 0.665, 0.0001], ["Si", 0.835, 0.1674, 0.0069], ["C", 0.1638, 0.664, 0.012], ["C", 0.334, 0.0023, 0.0128], ["C", 0.1671, 0.1641, 0.0122], ["C", 0.3332, 0.5011, 0.0123], ["C", 0.4989, 0.8344, 0.0154], ["C", 0.5011, 0.3375, 0.0133], ["C", 0.6703, 0.6713, 0.0138], ["C", 0.8355, 0.0007, 0.0135], ["C", 0.6665, 0.1673, 0.0139], ["C", 0.8334, 0.5009, 0.0153], ["C", 0.9993, 0.8308, 0.0145], ["C", 0.0025, 0.3355, 0.0122], ["Si", 0.1655, 0.6659, 0.0539], ["Si", 0.3326, 0.0001, 0.0544], ["Si", 0.1673, 0.1657, 0.0539], ["Si", 0.3333, 0.4999, 0.0541], ["Si", 0.4988, 0.8328, 0.0556], ["Si", 0.4997, 0.3346, 0.0546], ["Si", 0.6673, 0.6672, 0.0549], ["Si", 0.8342, 0.9997, 0.0555], ["Si", 0.6661, 0.1665, 0.0559], ["Si", 0.8338, 0.5012, 0.0555], ["Si", 0.0001, 0.8327, 0.0549], ["Si", 0.0013, 0.3345, 0.055], ["C", 0.1667, 0.5, 0.0687], ["C", 0.3333, 0.8333, 0.0687], ["C", 0.1667, 1.0, 0.0687], ["C", 0.3333, 0.3333, 0.0687], ["C", 0.5, 0.6667, 0.0687], ["C", 0.5, 0.1667, 0.0687], ["C", 0.6667, 0.5, 0.0687], ["C", 0.8333, 0.8333, 0.0687], ["C", 0.6667, 1.0, 0.0687], ["C", 0.8333, 0.3333, 0.0687], ["C", 0.0, 0.6667, 0.0687], ["C", 0.0, 0.1667, 0.0687], ["Si", 0.1667, 0.5, 0.1101], ["Si", 0.3333, 0.8333, 0.1101], ["Si", 0.1667, 1.0, 0.1101], ["Si", 0.3333, 0.3333, 0.1101], ["Si", 0.5, 0.6667, 0.1101], ["Si", 0.5, 0.1667, 0.1101], ["Si", 0.6667, 0.5, 0.1101], ["Si", 0.8333, 0.8333, 0.1101], ["Si", 0.6667, 1.0, 0.1101], ["Si", 0.8333, 0.3333, 0.1101], ["Si", 0.0, 0.6667, 0.1101], ["Si", 0.0, 0.1667, 0.1101], ["C", 0.1667, 0.6667, 0.1239], ["C", 0.3333, 0.0, 0.1239], ["C", 0.1667, 0.1667, 0.1239], ["C", 0.3333, 0.5, 0.1239], ["C", 0.5, 0.8333, 0.1239], ["C", 0.5, 0.3333, 0.1239], ["C", 0.6667, 0.6667, 0.1239], ["C", 0.8333, 0.0, 0.1239], ["C", 0.6667, 0.1667, 0.1239], ["C", 0.8333, 0.5, 0.1239], ["C", 0.0, 0.8333, 0.1239], ["C", 0.0, 0.3333, 0.1239], ["Si", 0.1667, 0.6667, 0.1651], ["Si", 0.3333, 0.0, 0.1651], ["Si", 0.1667, 0.1667, 0.1651], ["Si", 0.3333, 0.5, 0.1651], ["Si", 0.5, 0.8333, 0.1651], ["Si", 0.5, 0.3333, 0.1651], ["Si", 0.6667, 0.6667, 0.1651], ["Si", 0.8333, 0.0, 0.1651], ["Si", 0.6667, 0.1667, 0.1651], ["Si", 0.8333, 0.5, 0.1651], ["Si", 0.0, 0.8333, 0.1651], ["Si", 0.0, 0.3333, 0.1651], ["C", 1.0, 0.5, 0.1788], ["C", 0.1667, 0.8333, 0.1788], ["C", 0.0, 0.0, 0.1788], ["C", 0.1667, 0.3333, 0.1788], ["C", 0.3333, 0.6667, 0.1788], ["C", 0.3333, 0.1667, 0.1788], ["C", 0.5, 0.5, 0.1788], ["C", 0.6667, 0.8333, 0.1788], ["C", 0.5, 1.0, 0.1788], ["C", 0.6667, 0.3333, 0.1788], ["C", 0.8333, 0.6667, 0.1788], ["C", 0.8333, 0.1667, 0.1788], ["Si", 1.0, 0.5, 0.2202], ["Si", 0.1667, 0.8333, 0.2202], ["Si", 0.0, 0.0, 0.2202], ["Si", 0.1667, 0.3333, 0.2202], ["Si", 0.3333, 0.6667, 0.2202], ["Si", 0.3333, 0.1667, 0.2202], ["Si", 0.5, 0.5, 0.2202], ["Si", 0.6667, 0.8333, 0.2202], ["Si", 0.5, 1.0, 0.2202], ["Si", 0.6667, 0.3333, 0.2202], ["Si", 0.8333, 0.6667, 0.2202], ["Si", 0.8333, 0.1667, 0.2202], ["C", 0.1667, 0.6667, 0.234], ["C", 0.3333, 0.0, 0.234], ["C", 0.1667, 0.1667, 0.234], ["C", 0.3333, 0.5, 0.234], ["C", 0.5, 0.8333, 0.234], ["C", 0.5, 0.3333, 0.234], ["C", 0.6667, 0.6667, 0.234], ["C", 0.8333, 0.0, 0.234], ["C", 0.6667, 0.1667, 0.234], ["C", 0.8333, 0.5, 0.234], ["C", 0.0, 0.8333, 0.234], ["C", 0.0, 0.3333, 0.234], ["H", 0.1667, 0.6667, 0.2573], ["H", 0.3333, 0.0, 0.2573], ["H", 0.1667, 0.1667, 0.2573], ["H", 0.3333, 0.5, 0.2573], ["H", 0.5, 0.8333, 0.2573], ["H", 0.5, 0.3333, 0.2573], ["H", 0.6667, 0.6667, 0.2573], ["H", 0.8333, 0.0, 0.2573], ["H", 0.6667, 0.1667, 0.2573], ["H", 0.8333, 0.5, 0.2573], ["H", 0.0, 0.8333, 0.2573], ["H", 0.0, 0.3333, 0.2573], ["O", 0.7229, 0.2025, 0.8664], ["Zr", 0.9953, 0.0221, 0.8804], ["O", 0.9838, 0.4311, 0.8849], ["O", 0.1425, 0.2769, 0.7809], ["Zr", 0.5295, 0.217, 0.9307], ["O", 0.6823, 0.342, 0.9666], ["O", 0.3596, 0.1884, 0.9621], ["Si", 0.8363, 0.3419, 0.8005], ["O", 0.6415, 0.8063, 0.6346], ["O", 0.5906, 0.4328, 0.7237], ["O", 0.169, 0.0458, 0.8533], ["O", 0.5279, 0.2109, 0.6908], ["Si", 0.8173, 0.569, 0.8338], ["O", 0.9683, 0.8163, 0.8854], ["Zr", 0.0899, 0.3581, 0.8556], ["O", 0.4442, 0.182, 0.7503], ["O", 0.6432, 0.4596, 0.9264], ["Si", 0.6574, 0.7256, 0.8131], ["O", 0.2543, 0.8578, 0.8534], ["O", 0.0212, 0.4994, 0.6349], ["O", 0.4068, 0.4266, 0.7788], ["O", 0.1864, 0.8132, 0.9088], ["Zr", 0.3316, 0.7225, 0.824], ["Zr", 0.0116, 0.8237, 0.9337], ["O", 0.8259, 0.0845, 0.7541], ["O", 0.1395, 0.0364, 0.915], ["O", 0.9286, 0.6074, 0.9187], ["Si", 0.1663, 0.5027, 0.6473], ["O", 0.6414, 0.3074, 0.6373], ["O", 0.4793, 0.0536, 0.9054], ["O", 0.4563, 0.6178, 0.6773], ["Si", 0.5535, 0.5452, 0.9291], ["O", 0.1339, 0.1162, 0.7328], ["O", 0.5006, 0.9517, 0.7506], ["O", 0.5127, 0.9369, 0.8217], ["O", 0.0024, 0.8247, 0.6817], ["Zr", 0.0831, 0.2013, 0.7017], ["O", 0.3325, 0.1036, 0.8021], ["O", 0.9643, 0.2868, 0.7157], ["O", 0.3548, 0.7522, 0.7095], ["O", 0.1484, 0.8276, 0.6335], ["Si", 0.8156, 0.4849, 0.9427], ["O", 0.3911, 0.2288, 0.9037], ["O", 0.9358, 0.1237, 0.8494], ["O", 0.2567, 0.5723, 0.7909], ["O", 0.7633, 0.9037, 0.8099], ["O", 0.5347, 0.8522, 0.9176], ["Si", 0.8516, 0.242, 0.7426], ["Si", 0.5161, 0.8696, 0.7227], ["O", 0.4963, 0.6773, 0.8215], ["Si", 0.5683, 0.2685, 0.7259], ["O", 0.8104, 0.1619, 0.6367], ["Si", 0.2653, 0.4281, 0.796], ["Zr", 0.8582, 0.9247, 0.7676], ["O", 0.338, 0.4997, 0.7269], ["O", 0.165, 0.357, 0.6346], ["O", 0.1668, 0.319, 0.9627], ["O", 0.9169, 0.0118, 0.6895], ["Zr", 0.6422, 0.1214, 0.6637], ["O", 0.6496, 0.8505, 0.9663], ["Si", 0.5979, 0.6776, 0.6579], ["Si", 0.0077, 0.8287, 0.6468], ["O", 0.6547, 0.6976, 0.913], ["Zr", 0.4705, 0.0323, 0.7872], ["O", 0.9884, 0.6948, 0.8337], ["Si", 0.8757, 0.8472, 0.6975], ["Si", 0.6722, 0.851, 0.9018], ["O", 0.3364, 0.1744, 0.6342], ["Zr", 0.2914, 0.0056, 0.8875], ["Zr", 0.4525, 0.314, 0.6638], ["O", 0.5224, 0.5381, 0.9646], ["O", 0.8609, 0.6883, 0.6333], ["O", 0.0518, 0.9732, 0.786], ["O", 0.6917, 0.1795, 0.8019], ["O", 0.7076, 0.2472, 0.7304], ["O", 0.1784, 0.503, 0.6822], ["O", 0.9516, 0.4775, 0.9632], ["O", 0.0071, 0.973, 0.634], ["O", 0.9799, 0.9598, 0.964], ["Zr", 0.2468, 0.1743, 0.77], ["O", 0.255, 0.3899, 0.8305], ["O", 0.7201, 0.6451, 0.8334], ["Zr", 0.7202, 0.0496, 0.8401], ["O", 0.3622, 0.7062, 0.9641], ["O", 0.5849, 0.7695, 0.7326], ["O", 0.5096, 0.9959, 0.9646], ["O", 0.797, 0.4844, 0.8651], ["O", 0.8358, 0.6434, 0.9643], ["Zr", 0.1547, 0.9142, 0.8201], ["O", 0.2859, 0.2874, 0.6834], ["O", 0.7603, 0.3294, 0.9177], ["O", 0.8355, 0.9713, 0.9104], ["O", 0.1951, 0.5945, 0.8559], ["O", 0.7829, 0.4601, 0.8064], ["O", 0.907, 0.3619, 0.7683], ["O", 0.3067, 0.6449, 0.6334], ["O", 0.6591, 0.8797, 0.8674], ["O", 0.686, 0.6937, 0.7787], ["O", 0.1552, 0.8352, 0.9642], ["Si", 0.5076, 0.848, 0.9517], ["O", 0.7273, 0.7229, 0.6807], ["Zr", 0.2395, 0.266, 0.9259], ["Zr", 0.0609, 0.667, 0.8785], ["Zr", 0.5352, 0.565, 0.7466], ["O", 0.1159, 0.2506, 0.8918], ["O", 0.3928, 0.467, 0.9161], ["O", 0.5384, 0.5213, 0.6367], ["O", 0.4995, 0.9974, 0.6351], ["Si", 0.8092, 0.3538, 0.8832], ["O", 0.2716, 0.8419, 0.7959], ["Si", 0.3301, 0.5952, 0.7008], ["O", 0.8655, 0.8174, 0.7318], ["O", 0.6041, 0.9809, 0.6954], ["O", 0.9496, 0.3561, 0.8249]]}, "definitions": "The barrier for holes is the channel's valence edge less the insulator's, and that for electrons is the insulator's conduction edge less the channel's. By our own rule, the glass's valence edge passes over one filled level for every 20 anions, which in oxides usually puts it 0.2 to 0.7 eV under the highest, and with nitrogen can put it further. Its conduction edge passes over up to as many empty levels that are spread over fewer than ten atoms.", "run_times": ["r²SCAN and HSE06 on the channel's crystal (8 atoms): 8 s on 16 vCPUs (Intel Xeon).", "melt, quench and vibrations of the glass with PET-MAD, 6 runs (108 atoms): 3,154 to 3,234 s each on 4 vCPUs (AMD EPYC).", "r²SCAN relaxation of the glass in the DFT code, 6 runs (108 atoms): 109 to 678 s each on 16 vCPUs (AMD EPYC, Intel Xeon).", "levels of the glass in the DFT code, once with HSE06 and twice with dielectric-dependent PBE0, 6 runs (108 atoms): 219 to 726 s each on 16 vCPUs (AMD EPYC, Intel Xeon).", "melt and quench of the insulator on the channel with PET-MAD, 10 runs (282 atoms): 818 to 1,541 s each on 16 vCPUs (AMD EPYC, Intel Xeon).", "r²SCAN relaxation of the stack in the DFT code, 10 runs (378 atoms): 175 to 393 s each on 16 vCPUs (AMD EPYC, Intel Xeon)."]}